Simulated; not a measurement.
{"formula": "Mn2Au4Zn3", "space_group": "C2/m", "property": "magnetic moments under pressure", "method": {"name": "r²SCAN, from cells of slightly less and more volume with the shape and atoms relaxed, at 0 K", "program": "dft", "known_error": "In our tests of r²SCAN on three strongly magnetic metals, the net moment's fall with pressure was within 12% of the measured one in two of them, but three times too small in YFe₂, and in 29 crystals whose d ln m/d ln V was 1 or more, another meta-GGA found no magnetic order in half, and typically differed by a factor of two in the rest."}, "notes": ["The values leave out spin–orbit coupling.", "The remaining notes are on the crystal's structure and ground state.", "r²SCAN can give a metal moments that are too large, or that the real one lacks, and can choose the wrong order."], "caution": "The crystal's structure or ground state is in some doubt; see the notes after the results.", "structure": {"cell": {"a": 8.537, "b": 4.094, "c": 8.427, "beta": 103.94}, "sites": [["Mn", "4i", 0.3158, 0, 0.7778], ["Au", "4i", 0.0289, 0, 0.3389], ["Au", "4i", 0.3476, 0, 0.1114], ["Zn", "2a", 0, 0, 0], ["Zn", "4i", 0.3441, 0, 0.44]], "relaxed_in": "r²SCAN", "starting_structure": "a calculated one from the Alexandria database"}, "values": {"log_moment_slope_with_log_volume": 0.31, "hydrostatic_bulk_modulus_GPa": 117}, "ground_state": {"method": "r²SCAN", "program": "dft", "energy_above_hull_meV_per_atom": 36, "magnetic_order": "antiferromagnetic", "kind_of_order_is_decided_in_this_method": false}, "notes_on_the_results": {"notes": ["With 2% less and more volume (steps of 0.02 in ln V), and the shape and atoms relaxed, in the same magnetic order, the pressure changes by +2.47 and −2.20 GPa, which is a bulk modulus of 117 GPa. Each 1% of volume changes a by 0.24%, b by 0.38% and c by 0.31%, and the angles too.", "The integral of the spin density's size, which is 1.04 μB per atom, changes by −0.62% when squeezed and by +0.61% when stretched, so d ln m/d ln V is 0.31.", "The remaining notes are on the crystal's structure and ground state.", "The crystal's relaxation began in space group P-1 with 9 atoms in the primitive cell, and ended within 0.03 Å of the higher symmetry of space group C2/m.", "The magnetic order is undecided, since the lowest states are too close to rank with confidence."]}, "run_times": {"this_property": ["r²SCAN relaxation in a fixed cell, 11 runs (18 atoms, 396 k-points, spin-polarised): from 98 s (2 steps) to 3.9 min (4 steps) on 16 vCPUs (Intel Xeon), summing to 29 min."]}}